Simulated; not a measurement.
{"formula": "Mg2Te2O7", "space_group": "Cm", "property": "point defect", "of": {"defect": "O vacancy", "site": ["O", "4b", 0.386, 0.1922, 0.6793]}, "method": {"name": "DD-RSH-CAM supercell at one k-point, with the atoms held where r²SCAN left them after a search in PBEsol, and corrected for its size", "program": "VASP 6.6.1, with our DFT code for the band gap and the permittivities, and pydefect 0.10.1 for the correction", "known_error": "Seven anion vacancies' levels were 0.2 eV from measured ones on average."}, "notes": ["In our tests on nine oxides of Zn, Cd or main-group metals, DD-RSH-CAM's gap was always wider than the measured one, by 0.7 eV on average. So this gap may be too wide, and levels may lie nearer one edge or both than is given.", "The remaining notes are on the crystal's structure and ground state.", "The gap in r²SCAN is typically 20 to 30% too narrow, by our tests."], "caution": "Some of these results are doubtful; see the notes after them.", "values": {"host_band_gap_eV": 6.15, "stable_charges": null, "transition_levels": [{"charges": "+2/0", "above_valence_band_eV": 2.89, "below_conduction_band_eV": 3.27}, {"charges": "0/-2", "above_valence_band_eV": null, "below_conduction_band_eV": null}]}, "structure": {"cell": {"a": 6.773, "b": 8.132, "c": 5.298, "beta": 96.07}, "sites": [["Mg", "4b", 0, 0.1984, 0], ["Te", "2a", 0.2654, 0, 0.567], ["Te", "2a", 0.7218, 0, 0.371], ["O", "2a", 0.0524, 0, 0.3054], ["O", "2a", 0.0801, 0, 0.8094], ["O", "2a", 0.4293, 0, 0.2801], ["O", "4b", 0.2349, 0.3285, 0.1356], ["O", "4b", 0.386, 0.1922, 0.6793]], "relaxed_in": "r²SCAN", "starting_structure": "a calculated one from the Alexandria database"}, "ground_state": {"method": "r²SCAN", "program": "our DFT code", "energy_above_hull_meV_per_atom": 59, "magnetic_order": "none"}, "notes_on_the_results": {"notes": ["From another starting structure this defect rearranged the whole cell, so a lower form exists, its energies are upper limits, and its levels may be wrong.", "Charges from +2 to −2 were calculated, in a supercell of 66 atoms whose images lie 9.7 Å apart. There, at one mean-value k-point, away from Γ, VASP relaxed 19 defect structures with PBEsol, and then, with r²SCAN, the best at each charge that the defect held. A relaxation stops, often at its first step in the second functional, once it is predicted to gain under 4 meV more in the first or 8 meV in the second, and that gain is counted. One that runs out of steps may have up to 50 meV left. The size correction (after Kumagai and Oba) uses a static permittivity of 6.9 to 15.8 by axis. Of three sites it is on the one that is lowest at a charge of 0, by 0.31 and 2.16 eV in PBEsol. Its other charges were started only there, and on another site its levels may differ. Of the five sites that O has, only three were calculated.", "VASP then ran DD-RSH-CAM on five of the defect's structures and on the perfect cell, with the atoms held. Those are the states that were stable in r²SCAN or might become so, and the hybrid hasn't tested any other charge. The valence-band top is the perfect cell's highest level, moved by r²SCAN's step from its k-point to the true top, and the gap of 6.2 eV is DD-RSH-CAM's by our DFT code. These values leave out spin–orbit coupling, which hardly changes the ground state's gap. DD-RSH-CAM's share of exact exchange falls from 100% at short range to 29% at long range, which is the inverse of the crystal's electronic permittivity, and is half way between at 0.3 Å.", "The study in r²SCAN has these doubts. At a charge of −2, but for the move of the conduction-band bottom to HSE06's, electrons are bound hardly more deeply than in the perfect crystal, if at all, and may lie on the host. So that charge isn't counted. Whether a charge more negative than 0 is stable isn't known, since that turns on an energy that this method can't give. The hybrid ran only on its structures, so a level beside a charge of −2 isn't settled here either.", "As the Fermi level rises through the gap, the defect's charge seems to go from +2 to 0, then −2. (+2/0) lies 2.89 eV above the valence-band top and 3.27 eV below the conduction-band bottom. It takes more than one electron at once (negative U), and there the charge +1 lies 0.59 eV higher. (0/−2) isn't settled, and came out 4.50 eV above the valence-band top and 1.66 eV below the conduction-band bottom. It takes more than one electron at once (negative U), and there the charge −1 lies 0.40 eV higher.", "Counting from the valence-band top, the study from r²SCAN's energies, in HSE06's gap of 4.5 eV, has (+2/0) at 1.83 eV; (0/−2) at 3.47 eV. That puts (+2/0) 2.66 eV and (0/−2) 1.02 eV below HSE06's conduction-band bottom. Not all of that study's levels are settled.", "At a charge of 0, its nearest Te (at first 1.83 Å away) moves about 0.25 Å inwards, and its nearest Mg (at first 2.00 Å away) moves about 0.25 Å outwards. At a charge of −2, its nearest Te (at first 1.83 Å away) moves about 0.2 Å inwards, and its nearest Mg (at first 2.00 Å away) moves about 0.3 Å outwards. At a charge of +2, one O atom nearby moves 2.5 Å, into the empty site (so that the vacancy is then on that atom's site), and then has 1 Te at 1.81 Å and 1 Mg at 2.07 Å.", "At a charge of −1, DD-RSH-CAM leaves a force of 1.8 eV/Å, net of any in the perfect cell, on an atom of a localised state that misses being stable by 0.40 eV, so that state might gain up to some tenths of an eV by relaxing.", "At a charge of +2 the vacancy has moved from the site that is named to a neighbouring one, which may be of another kind. Only the nearest neighbours are listed, so longer bonds may be left out.", "The remark that a lower form exists rests on a run at a charge of −4, beyond the charges that were calculated here. So a further charge may be stable, but that doesn't show a lower form at any of these."]}, "run_times": {"this_property": ["Our DFT code, r²SCAN DFPT permittivity and Born charges with their ground state (11 atoms, 75 k-points, further k-points of its own for the field's response): 13 s on 16 vCPUs (Intel Xeon).", "Our DFT code, RPA@r²SCAN dielectric matrix at one q-point with its ground state (11 atoms, 3 k-points, 1,302 empty bands, 150 eV screening cutoff): 15 s on 16 vCPUs (Intel Xeon).", "Our DFT code, DD-RSH-CAM single point (11 atoms, 42 k-points): 38 s on 16 vCPUs (Intel Xeon).", "Our DFT code, DD-RSH-CAM's screened stand-in single point with band energies (11 atoms, 42 k-points, bands at 1 k-point): 55 s on 16 vCPUs (Intel Xeon).", "Our DFT code, r²SCAN single point (11 atoms, 75 k-points): 12 s on 4 vCPUs (Intel Xeon).", "Our DFT code, HSE06 single point with band energies (11 atoms, 42 k-points, bands at 1 k-point): 25 s on 16 vCPUs (AMD EPYC).", "Our DFT code, r²SCAN single point with band energies (11 atoms, 144 k-points, bands at 4 k-points): 15 s on 4 vCPUs (Intel Xeon).", "Our DFT code, r²SCAN DFPT Γ-point phonons, permittivity and Born charges with their ground state (11 atoms, 75 k-points, further k-points of its own for the field's response): 18 s on 16 vCPUs (AMD EPYC).", "pydefect, finite-size charge corrections, 20 runs: 2 to 4 s each on 4 vCPUs, summing to 46 s.", "Its runs, timed or not, include those on the perfect crystal, and the semilocal search for the defect's structures."]}}